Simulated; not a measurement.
{"formula": "Bi2MnCrO6", "space_group": "P1", "property": "relaxed structure and formation energy", "method": {"name": "r²SCAN+U (U = 1.7 eV on Mn and 1 eV on Cr)", "program": "dft", "known_error": "On oxides and halides with a U in our tests, it missed measured formation enthalpies by 0.03 eV per atom and volumes by 1% on average. Its competing phases and elements may have used any of our builds. Put on one zero, their energies agreed within 0.13 meV per atom in nine of ten, but about one magnetic run in fifty ended in another state."}, "notes": ["A learned potential took the relaxation's first steps, and DFT finished it. No distortion of lower symmetry was looked for, except any that an order of spins or orbitals brings, so the crystal may be unstable against one.", "The values with spin–orbit coupling rest on a further run, with no atom moved and the spins started along c. All the others leave it out. In our tests on four compounds of Pb, formation energies lay 0.12 eV per atom below measured enthalpies on average without the coupling, and 0.03 below with it.", "The hull is built from a list of measured and predicted phases of these elements, in the same method. Most of those were relaxed by a learned potential and then loosely by DFT, which in a few left the potential's cell as it was.", "The energies of the metals with a U, and of O₂, F₂ and Cl₂, each have a shift that is fitted to measured formation enthalpies.", "A label such as Bi1 counts that element's sites, in the structure's order.", "The formation energy is relative to rhombohedral Bi, Mn's fitted energy, Cr's fitted energy and O₂'s fitted energy.", "Our list of phases has no other structure of this formula, so none was compared.", "In our tests on oxides, the gap in r²SCAN with a U missed measured ones by 0.5 eV on average, and was about as often too wide as too narrow.", "r²SCAN+U can choose the wrong magnetic order, or give one to a crystal that really has none."], "caution": "Some of these results are doubtful; see the notes after them.", "structure": {"cell": {"a": 5.392, "b": 5.451, "c": 5.637, "alpha": 118.69, "beta": 117.7, "gamma": 90.14}, "sites": [["Bi", "1a", 0, 0, 0], ["Bi", "1a", 0.4858, 0.5043, 0.0018], ["Mn", "1a", 0.7693, 0.3329, 0.5554], ["Cr", "1a", 0.2806, 0.8421, 0.5664], ["O", "1a", 0.0765, 0.1501, 0.5602], ["O", "1a", 0.1155, 0.6424, 0.1063], ["O", "1a", 0.4506, 0.1083, 0.0492], ["O", "1a", 0.5474, 0.6088, 0.6616], ["O", "1a", 0.6112, 0.1161, 0.6637], ["O", "1a", 0.9645, 0.6384, 0.5547]], "relaxed_in": "r²SCAN+U (U = 1.7 eV on Mn and 1 eV on Cr)", "before_relaxation": {"source": "a calculated one from the Alexandria database", "space_group": "P1", "cell": {"a": 5.477, "b": 5.559, "c": 5.685, "alpha": 118.84, "beta": 118.06, "gamma": 90.06}, "sites": [["Bi", "1a", 0, 0, 0], ["Bi", "1a", 0.4931, 0.5043, 0.0038], ["Mn", "1a", 0.7737, 0.337, 0.5559], ["Cr", "1a", 0.2811, 0.8443, 0.5634], ["O", "1a", 0.0729, 0.1466, 0.5396], ["O", "1a", 0.1207, 0.6408, 0.0966], ["O", "1a", 0.4462, 0.1121, 0.0469], ["O", "1a", 0.5539, 0.6161, 0.6679], ["O", "1a", 0.6171, 0.1221, 0.669], ["O", "1a", 0.9539, 0.6353, 0.5338]]}}, "values": {"formation_energy_eV_per_atom": -1.758, "energy_above_hull_meV_per_atom": 41, "band_gap_eV": 0.74, "gap_is_direct": false, "least_direct_gap_eV": 0.89, "density_g_per_cm3": 8.37, "volume_Å3_per_atom": 12.32, "magnetic_order": "ferromagnetic", "kind_of_order_is_decided_in_this_method": true, "net_moment_μB_per_formula_unit": 7.0, "formation_energy_with_spin_orbit_eV_per_atom": -1.665, "band_gap_with_spin_orbit_eV": 0.72, "dimensions_of_bonding": 3, "is_polar": true, "nearest_neighbours_Å": {"Mn–O": 1.92, "Cr–O": 1.96, "Bi–O": 2.24}, "neighbours": {"Bi1 and Bi2": "6 O at 2.24 to 2.69 Å [more O from 3.13 Å]", "Mn": "6 O at 1.92 to 2.35 Å [MnO₆ octahedron, uneven bonds, angles 81 to 102°]", "Cr": "6 O at 1.96 to 2.06 Å [CrO₆ octahedron, angles 82 to 99°]", "O1 and O6": "1 Mn at 1.93 to 1.97 Å, 1 Cr at 1.99 to 2.02 Å and 2 Bi (1 at 2.24 to 2.25 and 1 at 2.67 to 2.69 Å)", "O2 and O3": "1 Cr at 1.96 to 2.06 Å, 2 Bi at 2.31 to 2.36 Å and 1 Mn at 2.16 to 2.35 Å", "O4 and O5": "1 Mn at 1.92 to 1.97 Å, 1 Cr at 1.98 to 2.00 Å (Mn–O–Cr 151 to 152°) and 2 Bi at 2.40 to 2.43 Å"}, "shortest_distances_of_other_pairs_Å": {"Bi–Cr": 3.04, "Bi–Mn": 3.06, "Bi–Bi": 3.77, "Mn–Cr": 3.79}, "lowest_mixture_of_other_formulas": [{"formula": "Bi2O3", "space_group": "P2_1/c", "share_of_atoms": 0.417, "formation_energy_eV_per_atom": -1.373, "structure_is_from": "the Materials Project"}, {"formula": "BiMn2O5", "space_group": "Pbam", "share_of_atoms": 0.267, "formation_energy_eV_per_atom": -1.814, "structure_is_from": "the Materials Project"}, {"formula": "MnCr2O4", "space_group": "Fd-3m", "share_of_atoms": 0.233, "formation_energy_eV_per_atom": -2.337, "structure_is_from": "the Materials Project"}, {"formula": "Cr2O3", "space_group": "R-3c", "share_of_atoms": 0.083, "formation_energy_eV_per_atom": -2.375, "structure_is_from": "the Materials Project"}], "energy_above_that_mixture_meV_per_atom": 41}, "notes_on_the_results": {"notes": ["Through its 6 O, Bi1 shares a face with 1 Mn, edges with 3 Cr, and corners with 6 Bi (Bi–O–Bi 107 to 117°) and 3 Mn. Through its 6 O, Bi2 shares a face with 1 Cr, edges with 3 Mn, and corners with 6 Bi (Bi–O–Bi 107 to 117°) and 3 Cr. Through its 6 O, Mn shares a face with 1 Bi, edges with 3 Bi, and corners with 3 Bi and 6 Cr. Through its 6 O, Cr shares a face with 1 Bi, edges with 3 Bi, and corners with 3 Bi and 6 Mn.", "Occupations of the d shells' natural orbitals, out of 1 for each spin, with U = 1 eV on Cr and 1.7 eV on Mn: Mn, majority 1.00 × 2, 0.99, 0.98, 0.48 and minority 0.24, 0.14, 0.09, 0.07 × 2; Cr, majority 0.98 × 2, 0.97, 0.33, 0.31 and minority 0.23 × 2, 0.09 × 3.", "The electrons with a U may settle in several states, and this is the lowest that a search found in this cell.", "The band gap is indirect, from the zone-boundary point k = (0.5, −0.5, 0) to Γ. Both edges of the gap belong to the majority spin. The least direct gap within one spin lies at the zone-boundary point k = (0.5, −0.5, 0). Here k is in the reciprocal axes of the conventional cell.", "Spin–orbit coupling changes the gap by at most a third, and on average narrows the direct gaps by under a third of the least one, so the bands are taken not to be inverted by it."]}, "run_times": {"relaxation_and_ground_state": ["The learned potential PET-OMat, first guess at the structure, which DFT may not use (10 atoms): 7 s on 4 vCPUs (Intel Xeon).", "r²SCAN+U single point, 10 runs (10 atoms, spin-polarised): from 14 s (48 k-points, light settings) to 27 s (120 k-points, light settings) on 4 vCPUs (AMD EPYC), summing to 3.7 min.", "r²SCAN+U single point, 21 runs (spin-polarised): from 12 s (10 atoms, 144 k-points, light settings) to 50 s (20 atoms, 196 k-points) on 16 vCPUs (AMD EPYC), summing to 6.7 min.", "r²SCAN+U search for the lowest filling of the orbitals, 2 runs (10 atoms, 3×3×3 k-mesh, spin-polarised, light settings): 17 to 21 s each on 4 vCPUs (AMD EPYC).", "r²SCAN+U relaxation, 3 runs (spin-polarised): from 23 s (20 atoms, 36 k-points, 7 steps) to 38 s (10 atoms, 150 k-points, 8 steps) on 16 vCPUs (AMD EPYC), summing to 97 s.", "r²SCAN+U single point with band energies, 3 runs (10 atoms, spin-polarised): from 15 s (5×5×5 k-mesh, bands at 19 k-points) to 53 s (392 k-points, bands at 506 k-points) on 16 vCPUs (AMD EPYC), summing to 96 s.", "r²SCAN+U+SOC single point with band energies, 2 runs (10 atoms, 5×5×5 k-mesh): 2.0 min (bands at 19 k-points) and 6.6 min (with a search for the band edges over many further k-points) on 16 vCPUs (AMD EPYC).", "Together these used 5.3 vCPU-hours."]}}